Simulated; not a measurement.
{"formula": "ZnTa2N4", "space_group": "Fd-3m", "property": "lattice thermal conductivity", "of": {"temperature_K": 300}, "method": {"name": "harmonic phonons by finite displacements in r²SCAN", "program": "Our DFT code for the forces and phonopy 4.13 for the interpolation, with our own scripts for the force constants and sums", "known_error": "In our tests of r²SCAN, 11 of 136 crystals with a measured structure had an imaginary mode, and in 7 crystals whose lowest mode was at 20i to 73i cm⁻¹, VASP's lay within 9 cm⁻¹ of it."}, "notes": ["The values leave out spin–orbit coupling."], "caution": "Some of these results are doubtful; see the notes after them.", "values": {"conductivity_W_per_m_K": null}, "structure": {"origin_choice": 2, "cell": {"a": 8.728}, "sites": [["Zn", "8a", 0.125, 0.125, 0.125], ["Ta", "16d", 0.5, 0.5, 0.5], ["N", "32e", 0.2609, 0.2609, 0.2609]], "relaxed_in": "r²SCAN", "starting_structure": "a calculated one from the Alexandria database"}, "ground_state": {"method": "r²SCAN", "program": "our DFT code", "energy_above_hull_meV_per_atom": 30, "magnetic_order": "none"}, "notes_on_the_results": {"notes": ["No conductivity was calculated, since the Boltzmann equation needs every phonon to be real.", "There are imaginary modes at 3 of the 3 wavevectors that were calculated. The lowest calculated mode is 149i cm⁻¹ at Γ. It has 53% of its kinetic energy on N and 44% on Ta. N moves furthest. So the crystal would distort at 0 K, unless zero-point motion prevents it. Heat can make such a structure stable, which harmonic phonons can't show.", "The remaining notes are on the crystal's structure and ground state.", "At its size, the gap in r²SCAN is typically 20 to 40% too narrow, by our tests, and can be under half the real one."]}, "run_times": {"this_property": ["Our DFT code, r²SCAN single point (14 atoms, 8×8×8 k-mesh): 12 s on 4 vCPUs (AMD EPYC).", "Our DFT code, r²SCAN single point, 14 runs: from 21 s (14 atoms, 8×8×8 k-mesh) to 93 s (28 atoms, 256 k-points) on 16 vCPUs (AMD EPYC), summing to 13 min.", "Our DFT code, r²SCAN DFPT permittivity and Born charges with their ground state (14 atoms, 6×6×6 k-mesh, 9×9×9 k-mesh for the density and further k-points of its own for the field's response): 17 s on 16 vCPUs (AMD EPYC).", "phonopy, phonon spectrum and thermal properties from given force constants (14 atoms): 3 s on 4 vCPUs (AMD EPYC).", "phonopy, phonon density of states from given force constants (14 atoms): 2 s on 4 vCPUs (AMD EPYC).", "Together these used 3.6 vCPU-hours."]}}